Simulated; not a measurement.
{"material": "amorphous Mg₂Y₂O₅ on 4H-SiC", "family": "amorphous insulators on GaN and silicon carbide", "design": {"channel": "4H-SiC", "host": "Y", "guest": "Mg", "share": 0.5, "nitrogen": 0}, "what": "one cell of amorphous Mg₂Y₂O₅", "formula": "Mg24Y24O60", "method": "Quenched from the melt with the learned potential PET-MAD, which also gave the vibrations, and relaxed with its cell in r²SCAN (our DFT code). The gap with vibrations is from one snapshot, so its difference from the gap at rest is noisy. A gap is at Γ. It passes over one filled level for every 20 anions, and up to as many empty ones that are spread over fewer than ten atoms. The optical permittivity is from r²SCAN in VASP.", "check_against_measurements": {"summary": "Barriers for holes were compared with 18 photoemission values from three groups, mostly of simple oxides on GaN. A change of insulator within one group's values was 0.63 eV off, against 1.03 eV for predicting no change, but among the metal oxides alone it was hardly better than predicting no change. Barriers for electrons failed the same check (1.6 eV off, no better than no change), and oxynitrides, the interface's own dipole and the other properties are unchecked.", "properties": {"barrier for holes": {"bar": "missed, with an error in a change of 0.63 eV, where 0.5 was allowed and predicting no change gives 1.03", "least_change_taken_as_resolved": "0.65 eV"}}, "failed": {"barrier for electrons": "an error in a change of 1.63 eV, against a bar of 0.50 and 1.60 for predicting no change"}}, "known_limit": "Against 12 measured cases on GaN and SiC, ten of this method's conduction edges were within about 0.8 eV, as often high as low. MgO's was about 3 eV too low, and that of an oxide of Al and Ti 1.5 eV too high. So a change in the barrier for electrons between insulators was no better than predicting none.", "caveats": ["By our own rule, a cell is partly crystallised if its cations' strongest Bragg peak is over half a perfect crystal's. Glassy ones have 0.15 to 0.4 of it, and some lie between.", "The hybrid's gaps of these glasses can miss those of real films by about 2 eV either way. Silica's is 9.9 eV against a measured 8.9 (Afanas'ev and Stesmans, 2000), and MgO's barriers on GaN are 2.3 eV for holes and 0.1 for electrons, against a measured 1.2 and 2.8 (Supardan and colleagues, 2019)."], "quench_ps": 13.8, "partly_crystallised": false, "density_g_cm3": 4.231, "optical_permittivity_zz": 3.451, "gap_ev": {"r2scan": 3.955, "hse06": 4.907, "dielectric_dependent_pbe0": 5.996, "dielectric_dependent_pbe0_with_vibrations": 5.712}, "cations": {"Mg": {"anions_around": 4.417, "median_bond_angstrom": 2.011}, "Y": {"anions_around": 6.375, "median_bond_angstrom": 2.29}}, "largest_force_left_ev_angstrom": 0.038, "structure_from_learned_potential": {"lattice_angstrom": [[11.297, 0.0, 0.0], [0.0, 11.297, 0.0], [0.0, 0.0, 11.297]], "sites_fractional": [["Y", 0.8639, 0.0883, 0.4097], ["O", 0.1959, 0.6597, 0.4761], ["O", 0.9587, 0.2448, 0.5123], ["Y", 0.2451, 0.4837, 0.2795], ["Mg", 0.03, 0.9478, 0.0313], ["Y", 0.3619, 0.9047, 0.0931], ["O", 0.676, 0.72, 0.0037], ["Mg", 0.382, 0.3217, 0.8069], ["Mg", 0.1212, 0.3381, 0.5819], ["O", 0.0128, 0.8918, 0.2034], ["Mg", 0.8738, 0.9566, 0.8483], ["O", 0.9775, 0.2916, 0.925], ["Y", 0.9522, 0.1998, 0.0997], ["Mg", 0.1051, 0.7542, 0.1442], ["Mg", 0.0873, 0.27, 0.3562], ["Mg", 0.4716, 0.4045, 0.1167], ["Y", 0.1081, 0.4052, 0.8389], ["Y", 0.6154, 0.9142, 0.3677], ["Mg", 0.5912, 0.8626, 0.9284], ["O", 0.9523, 0.7619, 0.0281], ["O", 0.5179, 0.2439, 0.058], ["O", 0.047, 0.9527, 0.8588], ["O", 0.0087, 0.1314, 0.2884], ["Y", 0.6259, 0.4399, 0.645], ["O", 0.3284, 0.0095, 0.9267], ["O", 0.4157, 0.677, 0.7208], ["Mg", 0.8514, 0.4032, 0.9517], ["O", 0.9457, 0.6991, 0.5357], ["O", 0.7562, 0.3741, 0.8108], ["O", 0.439, 0.7777, 0.9568], ["O", 0.4624, 0.864, 0.4976], ["O", 0.6988, 0.2609, 0.6033], ["O", 0.5983, 0.596, 0.4972], ["O", 0.7154, 0.7411, 0.2683], ["Y", 0.6098, 0.0799, 0.6799], ["O", 0.2543, 0.2827, 0.9248], ["Y", 0.0623, 0.742, 0.8584], ["O", 0.1757, 0.7691, 0.7003], ["O", 0.5146, 0.4298, 0.8233], ["Mg", 0.5163, 0.501, 0.3841], ["O", 0.0569, 0.49, 0.6553], ["Y", 0.8665, 0.2445, 0.7122], ["O", 0.4608, 0.134, 0.551], ["Y", 0.6025, 0.2173, 0.4342], ["Mg", 0.2709, 0.6255, 0.0111], ["Y", 0.8696, 0.5953, 0.7039], ["O", 0.0792, 0.2211, 0.7177], ["Y", 0.5245, 0.6121, 0.876], ["O", 0.5473, 0.9017, 0.7592], ["Mg", 0.6197, 0.3045, 0.9021], ["O", 0.2074, 0.1979, 0.4741], ["O", 0.0811, 0.3363, 0.1837], ["Mg", 0.4611, 0.1133, 0.9479], ["O", 0.7659, 0.998, 0.2626], ["O", 0.239, 0.831, 0.2274], ["Y", 0.5736, 0.7506, 0.621], ["O", 0.2044, 0.5737, 0.8591], ["O", 0.1407, 0.4212, 0.4253], ["O", 0.2135, 0.9298, 0.4607], ["O", 0.2622, 0.0176, 0.6923], ["O", 0.8808, 0.7939, 0.7633], ["O", 0.7226, 0.8097, 0.512], ["Mg", 0.2174, 0.2411, 0.1003], ["O", 0.1057, 0.1029, 0.05], ["O", 0.7958, 0.0737, 0.7519], ["O", 0.4813, 0.8289, 0.2401], ["Y", 0.3358, 0.8587, 0.7978], ["O", 0.9182, 0.5109, 0.3476], ["Mg", 0.3553, 0.2732, 0.5422], ["Mg", 0.8564, 0.3708, 0.4441], ["Mg", 0.1037, 0.8017, 0.5381], ["Y", 0.1536, 0.0002, 0.2839], ["O", 0.4308, 0.5552, 0.0461], ["O", 0.5511, 0.1063, 0.2834], ["Mg", 0.0434, 0.5594, 0.4767], ["Y", 0.83, 0.8533, 0.1543], ["O", 0.6712, 0.6185, 0.7404], ["Mg", 0.9928, 0.4935, 0.1867], ["O", 0.1435, 0.5858, 0.1509], ["Mg", 0.4242, 0.184, 0.2083], ["O", 0.7624, 0.2759, 0.058], ["O", 0.3982, 0.5969, 0.3079], ["O", 0.9424, 0.5534, 0.8768], ["Mg", 0.8643, 0.8499, 0.5977], ["Y", 0.2521, 0.5878, 0.6628], ["O", 0.7684, 0.2732, 0.3267], ["Mg", 0.3578, 0.9986, 0.5425], ["O", 0.852, 0.0098, 0.0265], ["O", 0.6894, 0.05, 0.4933], ["Y", 0.1711, 0.1062, 0.8628], ["O", 0.3387, 0.3338, 0.204], ["O", 0.4895, 0.3707, 0.4876], ["Y", 0.5569, 0.6671, 0.1679], ["O", 0.8444, 0.502, 0.0971], ["Y", 0.1123, 0.0755, 0.5846], ["O", 0.1987, 0.7922, 0.9933], ["O", 0.5601, 0.9951, 0.0299], ["O", 0.8021, 0.483, 0.562], ["Mg", 0.8351, 0.6403, 0.9906], ["Y", 0.6732, 0.1124, 0.1277], ["Mg", 0.7447, 0.3936, 0.1938], ["O", 0.9724, 0.9589, 0.5219], ["O", 0.2822, 0.3764, 0.6707], ["O", 0.5959, 0.4725, 0.2286], ["Y", 0.7797, 0.6411, 0.4246], ["O", 0.5152, 0.1941, 0.81], ["O", 0.2975, 0.0808, 0.1806], ["Y", 0.3362, 0.7692, 0.3777]]}, "structure_after_r2scan": {"lattice_angstrom": [[11.336, 0.108, 0.075], [0.108, 11.261, 0.206], [0.075, 0.206, 11.311]], "sites_fractional": [["Y", 0.8622, 0.0867, 0.4101], ["O", 0.1974, 0.6638, 0.4794], ["O", 0.96, 0.2436, 0.5114], ["Y", 0.2493, 0.4828, 0.2795], ["Mg", 0.0101, 0.9544, 0.0303], ["Y", 0.3619, 0.9045, 0.0897], ["O", 0.6773, 0.7133, 0.004], ["Mg", 0.384, 0.3268, 0.8107], ["Mg", 0.127, 0.3406, 0.5875], ["O", 0.0085, 0.8894, 0.1992], ["Mg", 0.8683, 0.9518, 0.841], ["O", 0.992, 0.2972, 0.945], ["Y", 0.9571, 0.2157, 0.1194], ["Mg", 0.1079, 0.755, 0.1373], ["Mg", 0.0934, 0.2694, 0.3669], ["Mg", 0.4744, 0.4021, 0.1169], ["Y", 0.1086, 0.4065, 0.8397], ["Y", 0.6134, 0.9176, 0.3651], ["Mg", 0.5936, 0.8643, 0.9288], ["O", 0.9542, 0.7515, 0.0329], ["O", 0.5203, 0.244, 0.0526], ["O", 0.0407, 0.9555, 0.8609], ["O", 0.0149, 0.1337, 0.2993], ["Y", 0.6247, 0.4418, 0.6429], ["O", 0.3247, 0.0117, 0.9237], ["O", 0.4137, 0.6813, 0.7244], ["Mg", 0.8537, 0.398, 0.9502], ["O", 0.9445, 0.6995, 0.5356], ["O", 0.76, 0.3696, 0.8104], ["O", 0.4445, 0.7782, 0.9609], ["O", 0.4598, 0.8673, 0.4945], ["O", 0.6949, 0.2619, 0.5984], ["O", 0.5974, 0.5973, 0.4976], ["O", 0.7077, 0.7368, 0.2696], ["Y", 0.6086, 0.0798, 0.6777], ["O", 0.2574, 0.2783, 0.9273], ["Y", 0.0591, 0.7408, 0.8589], ["O", 0.1715, 0.7709, 0.7003], ["O", 0.5163, 0.433, 0.8227], ["Mg", 0.5172, 0.5049, 0.3848], ["O", 0.0583, 0.4918, 0.6566], ["Y", 0.8619, 0.2462, 0.6995], ["O", 0.4621, 0.1334, 0.5484], ["Y", 0.602, 0.2211, 0.43], ["Mg", 0.2714, 0.621, 0.009], ["Y", 0.8696, 0.5928, 0.7034], ["O", 0.0739, 0.223, 0.7219], ["Y", 0.5282, 0.6145, 0.8758], ["O", 0.5551, 0.8994, 0.7582], ["Mg", 0.6195, 0.3031, 0.899], ["O", 0.2123, 0.2017, 0.4876], ["O", 0.0872, 0.3389, 0.1933], ["Mg", 0.4538, 0.1174, 0.9464], ["O", 0.772, 0.9952, 0.2604], ["O", 0.2374, 0.828, 0.223], ["Y", 0.5707, 0.7547, 0.6204], ["O", 0.2039, 0.5713, 0.8603], ["O", 0.1432, 0.4234, 0.4277], ["O", 0.2119, 0.9339, 0.4549], ["O", 0.2588, 0.0164, 0.692], ["O", 0.8817, 0.7912, 0.7632], ["O", 0.7219, 0.8109, 0.511], ["Mg", 0.22, 0.2426, 0.1026], ["O", 0.0962, 0.0985, 0.0611], ["O", 0.7966, 0.0735, 0.7418], ["O", 0.4803, 0.8326, 0.2394], ["Y", 0.3271, 0.8575, 0.8034], ["O", 0.9238, 0.5203, 0.3483], ["Mg", 0.3584, 0.2747, 0.5495], ["Mg", 0.8621, 0.3748, 0.4393], ["Mg", 0.1017, 0.8054, 0.5372], ["Y", 0.1489, 0.9968, 0.2733], ["O", 0.4318, 0.5533, 0.0451], ["O", 0.5579, 0.1078, 0.2806], ["Mg", 0.0472, 0.5631, 0.4781], ["Y", 0.8276, 0.8428, 0.1563], ["O", 0.6721, 0.6184, 0.7364], ["Mg", 0.9959, 0.4978, 0.1877], ["O", 0.1476, 0.585, 0.1485], ["Mg", 0.4274, 0.1789, 0.204], ["O", 0.765, 0.2707, 0.0598], ["O", 0.3974, 0.5998, 0.307], ["O", 0.9415, 0.5504, 0.8761], ["Mg", 0.8619, 0.8483, 0.5968], ["Y", 0.2529, 0.5915, 0.6652], ["O", 0.7767, 0.276, 0.3277], ["Mg", 0.3532, 0.0039, 0.5381], ["O", 0.8296, 0.9878, 0.0152], ["O", 0.6877, 0.0511, 0.4903], ["Y", 0.1636, 0.1091, 0.8688], ["O", 0.3419, 0.3315, 0.2052], ["O", 0.4892, 0.3736, 0.4905], ["Y", 0.5521, 0.6686, 0.1658], ["O", 0.849, 0.4919, 0.0979], ["Y", 0.1077, 0.0757, 0.5882], ["O", 0.2043, 0.7892, 0.9827], ["O", 0.5525, 0.9953, 0.0283], ["O", 0.8052, 0.4786, 0.563], ["Mg", 0.8373, 0.6353, 0.9919], ["Y", 0.6768, 0.1033, 0.1164], ["Mg", 0.7414, 0.3895, 0.1911], ["O", 0.9725, 0.9574, 0.5239], ["O", 0.2832, 0.3786, 0.6754], ["O", 0.5936, 0.4688, 0.2285], ["Y", 0.7796, 0.6423, 0.4278], ["O", 0.5167, 0.1961, 0.8075], ["O", 0.2989, 0.0821, 0.1755], ["Y", 0.336, 0.7724, 0.3769]]}, "run_times": ["r²SCAN and HSE06 on the channel's crystal in our DFT code (8 atoms): 8 s on 16 vCPUs (Intel Xeon).", "melt, quench and vibrations of the glass with PET-MAD, 6 runs (108 atoms): 1,428 to 1,977 s each on 4 vCPUs (AMD EPYC).", "r²SCAN relaxation of the glass in our DFT code, 6 runs (108 atoms): 84 to 479 s each on 16 vCPUs (AMD EPYC, Intel Xeon).", "levels of the glass in our DFT code, once with HSE06 and twice with dielectric-dependent PBE0, 6 runs (108 atoms): 195 to 563 s each on 16 vCPUs (AMD EPYC, Intel Xeon).", "melt and quench of the insulator on the channel with PET-MAD, 10 runs (279 atoms): 1,160 to 1,906 s each on 16 vCPUs (AMD EPYC).", "r²SCAN relaxation of the stack in our DFT code, 10 runs (375 atoms): 198 to 315 s each on 16 vCPUs (AMD EPYC, Intel Xeon)."]}